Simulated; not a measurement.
{"formula": "Ti8N5", "space_group": "P-4m2", "property": "orbital make-up of the electronic states", "method": {"name": "r²SCAN, with Löwdin's projections of the states", "program": "our DFT code", "known_error": "In our tests on 61 crystals, our DFT code and VASP agreed within 0.05 eV on a centre and 1 point on a share nine times in ten, but another choice of orbitals often changes a share by 10 to 60% of itself, and typically moves a centre by 0.1 eV, or by 0.3 for an early metal's d and 0.7 for a metal's p."}, "notes": ["Our DFT code projects the states on free atoms' orbitals, made orthogonal by Löwdin's method, and our own script averages over energy, so counts and shares are approximate.", "A shell's centre is the mean energy of the middle 80% of its filled states, over all its element's atoms, and its marks are the means around their 10% and 90% points. Its count includes its share of the bonds, so a formally empty shell has one too.", "What a shell has below the lowest energy that is counted, as in the 2s bands of N, O and F, is left out, so its count can be short.", "Energies are from the Fermi level, and states are counted down to −12 eV. A shell may have gaps between its marks, so its centre is a mean and needn't be a level. Weight in a distant band can pull a mark far out, and the centre too.", "Densities of states are of both spins, and are converged to about 5%, except beside narrow peaks and in dips. Those at the Fermi level are averaged over about 0.1 eV, so beside a steep edge they take in its tail.", "The rest of the states lies in shells that aren't named, such as most elements' outer s, or in no orbital, as between the atoms. Most metals' empty p shells aren't projected on, so their neighbours' counts and shares take in part of that weight."], "structure": {"cell": {"a": 4.181, "c": 8.579}, "sites": [["Ti", "2e", 0, 0, 0.2409], ["Ti", "2f", 0.5, 0.5, 0.256], ["Ti", "2g", 0, 0.5, 0.0156], ["Ti", "2g", 0, 0.5, 0.4854], ["N", "1a", 0, 0, 0], ["N", "1b", 0.5, 0.5, 0], ["N", "1c", 0.5, 0.5, 0.5], ["N", "2g", 0, 0.5, 0.2488]], "relaxed_in": "r²SCAN", "starting_structure": "a calculated one from the Materials Project"}, "values": {"filled_shells": {"Ti 3d": {"electrons_per_atom": 2.7, "centre_eV": -2.59, "lower_mark_eV": -6.1, "upper_mark_eV": -0.4}, "N 2p": {"electrons_per_atom": 4.2, "centre_eV": -5.46, "lower_mark_eV": -6.8, "upper_mark_eV": -4.0}}, "states_at_the_fermi_level_per_eV_per_atom": 0.49, "mean_states_per_eV_per_atom_in_ranges_from_the_fermi_level": {"−1.5 to 0 eV": 0.53, "−0.3 to 0 eV": 0.52, "0 to 0.3 eV": 0.6, "0 to 1.5 eV": 0.68}, "shares_at_the_fermi_level_percent": {"Ti 3d": 90, "N 2p": 6, "the rest": 4}, "states_at_the_fermi_level_per_eV_per_atom_of_its_element": {"Ti 3d": 0.72, "N 2p": 0.072}}, "ground_state": {"method": "r²SCAN", "program": "our DFT code", "energy_above_hull_meV_per_atom": 44, "magnetic_order": "none"}, "notes_on_the_results": {"notes": ["Within 1.5 eV of the Fermi level the density of states, per eV and atom and averaged over about 0.1 eV, is highest (0.88) at +1.30 eV. Within 1.5 eV of the Fermi level it is lowest (0.35) at −0.65 eV."]}, "run_times": {"this_property": ["Our DFT code, r²SCAN single point with density of states (13 atoms, 324 k-points, 2,048-point k-mesh for the density of states): 23 s on 16 vCPUs (AMD EPYC)."]}}